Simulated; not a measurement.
{"case": "Li as an interstitial at the interface of Si₀.₇₅Ge₀.₂₅ on Si(110)", "method": "The results below are calculated by density functional theory, and not measured. Each follows the name of its functional. The learned potential PET-MAD relaxed 172 starting structures. From its lowest, the roomiest holes and displacements of the best, r²SCAN in our DFT code (PAW, 500 eV, Gaussian smearing of 0.1 eV) relaxed 33 to 0.02 eV/Å on a shifted 3×3 k-mesh, and gave the listed sites' values on 7×7. The cell keeps the clean superlattice's size. HSE06, also in our DFT code, ran on the whole cell at r²SCAN's structures. Its value is its difference from r²SCAN on 3×3, added to r²SCAN's. Taking that on 2×2 instead moves the energies and shifts that are given by up to 0.01 eV. Band edges are the bulk crystal's in the same functional, placed in the cell by the potential at its atoms. For the lower density, only each region's lowest site, and any undistorted rival of a distorted one, were relaxed again by r²SCAN in a wider cell, with spin where they had it and values on 3×4. The meshes leave a change of under about 0.03 eV between the densities unresolved. A site has spin only where a moment is given. Nothing has spin–orbit coupling.", "check_against_measurements": "Eight partition energies, of B, P and As between Si or Ge and SiGe and of Be and Zn at junctions on GaAs and InP, were compared with values worked out from measured concentrations, after scaling to the measured alloy where that differed. r²SCAN had the preferred side right in all eight and missed them by 0.05 eV (root mean square), and HSE06 by 0.07 eV, against 0.12 eV for guessing no preference. Arsenic was tested only against Ge, and the values on Si are means over two ordered alloys, of which that with 25% Ge gave P no preference. No measurement tested the segregation energies to the interface itself, the shifts, the offsets, any interstitial, any other dopant or host, or any other sort of junction.", "numerical_checks": "In 13 cases at such junctions, r²SCAN single points in VASP came within 0.02 eV of our DFT code's for one segregation energy each and any shift, and a finer k-mesh moved those by up to 0.02 eV. A longer search found no lower site for that energy. In eight more, with Li, Na, Cu, Br, Tl, Pb, Sc and Cd, r²SCAN in VASP came within 0.03 eV.", "limits": "This is one ordered interface at 0 K, with one dopant atom in each cell. It has no steps, dislocations, vacancies, clusters or second phases, which can dominate a real sample, and nothing tests whether so much of the dopant would dissolve.", "interface": "Calculated figures here are r²SCAN's, unless another method is named. The cell is a coherent (110) superlattice of 27 Å of Si and 27 Å of Si₀.₇₅Ge₀.₂₅, in the diamond structure, at r²SCAN's lattice constant of Si (a = 5.444 Å). The Si₀.₇₅Ge₀.₂₅ is compressed by 0.9% in the plane. The Si₀.₇₅Ge₀.₂₅ is an ordered stand-in for the random alloy, in which every atom has one Ge and three Si neighbours. The atoms and the period were relaxed in r²SCAN from the ideal lattice's sites. No intermixed or stepped interface was tried, and there are no dislocations.", "definitions": "The segregation energy is that of the cell with Li on the lowest site found at the interface, less that with it on the lowest found in one side's interior, both as an interstitial. It is negative where the dopant prefers the interface, which reaches from about 3.9 Å under the boundary to 3.9 Å over it. The boundary is the height at which Si, below, meets Si₀.₇₅Ge₀.₂₅. The energies in sites count from that lowest site at the interface. Every cell is neutral and has one dopant, so in an interior too the dopants form a sheet. Its carriers can pass to the other side, 1 to 2 nm away, so that reference isn't a bulk crystal's at a set Fermi level. The shift is the rise that the dopant gives to the bands of Si₀.₇₅Ge₀.₂₅ against those of Si, from the electrostatic potential at each side's deep atoms, followed along its slope to the boundary. Only one of the cell's two interfaces is doped. An offset is the edge of Si₀.₇₅Ge₀.₂₅ less that of Si. Li was also tried in place of Ge or Si, with DFT only where the potential put that near the lowest. Sites that replace different atoms are compared at the chemical potentials that the crystals Si and Si₃Ge set.", "warnings": ["The alloy is one ordered arrangement. In r²SCAN two such alloys on Si departed from a steady trend with Ge by about 0.1 eV in the conduction offset and 0.06 eV in donors' energies, so smaller values needn't have a random alloy's sign."], "dopant_density_in_1e14_per_cm2": 1.19, "segregation_energy_eV": {"from the interior of Si": {"r2SCAN": -0.06, "HSE06": -0.06}, "from the interior of Si₀.₇₅Ge₀.₂₅": {"r2SCAN": 0.01, "HSE06": 0.01}}, "band_offset_shift_eV": {"r2SCAN": null, "HSE06": null}, "lowest_site_at_the_interface": {"relaxed_in": "r2SCAN", "place": "the interface", "sort": "as an interstitial", "height_over_the_boundary_A": 2.9, "neighbours": "3 Ge at 2.46 to 2.77 Å and 7 Si at 2.46 to 2.77 Å"}, "partition_energy_eV": {"inside Si₀.₇₅Ge₀.₂₅ less inside Si": {"r2SCAN": -0.07, "HSE06": -0.07}}, "band_offsets_eV": {"r2SCAN": {"clean": {"valence": 0.18, "conduction": -0.09}}, "HSE06": {"clean": {"valence": 0.2, "conduction": -0.09}}}, "at_a_lower_density_in_r2SCAN": {"dopant_density_in_1e14_per_cm2": 0.6, "segregation_energy_eV": {"from the interior of Si": -0.08, "from the interior of Si₀.₇₅Ge₀.₂₅": 0.02}, "band_offset_shift_eV": null, "neighbours_at_the_interface": "7 Si at 2.46 to 2.78 Å and 3 Ge at 2.46 to 2.76 Å"}, "sites": [{"relaxed_in": "r2SCAN", "place": "the interior of Si", "sort": "as an interstitial", "height_over_the_boundary_A": -14.4, "neighbours": "10 Si at 2.44 to 2.75 Å", "counts_as_the_interface": false, "energy_eV": {"r2SCAN": 0.06, "HSE06": 0.06}}, {"relaxed_in": "r2SCAN", "place": "the interior of Si", "sort": "as an interstitial", "height_over_the_boundary_A": -12.5, "neighbours": "10 Si at 2.44 to 2.75 Å", "counts_as_the_interface": false, "energy_eV": {"r2SCAN": 0.06}}, {"relaxed_in": "r2SCAN", "place": "the interface", "sort": "as an interstitial", "height_over_the_boundary_A": -1.0, "neighbours": "9 Si at 2.44 to 2.76 Å and 1 Ge at 2.72 Å", "counts_as_the_interface": true, "energy_eV": {"r2SCAN": 0.05}, "band_offset_shift_eV": {"r2SCAN": null}}, {"relaxed_in": "r2SCAN", "place": "the interface", "sort": "as an interstitial", "height_over_the_boundary_A": 1.0, "neighbours": "3 Ge at 2.45 to 2.75 Å and 7 Si at 2.46 to 2.77 Å", "counts_as_the_interface": true, "energy_eV": {"r2SCAN": 0.0, "HSE06": 0.0}, "band_offset_shift_eV": {"r2SCAN": null, "HSE06": null}}, {"relaxed_in": "r2SCAN", "place": "the interface", "sort": "as an interstitial", "height_over_the_boundary_A": 1.0, "neighbours": "2 Ge at 2.44 to 2.75 Å and 8 Si at 2.45 to 2.78 Å", "counts_as_the_interface": true, "energy_eV": {"r2SCAN": 0.02}, "band_offset_shift_eV": {"r2SCAN": null}}, {"relaxed_in": "r2SCAN", "place": "the interface", "sort": "as an interstitial", "height_over_the_boundary_A": 2.9, "neighbours": "3 Ge at 2.46 to 2.77 Å and 7 Si at 2.46 to 2.77 Å", "counts_as_the_interface": true, "energy_eV": {"r2SCAN": 0.0, "HSE06": 0.0}, "band_offset_shift_eV": {"r2SCAN": null, "HSE06": null}}, {"relaxed_in": "r2SCAN", "place": "the interior of Si₀.₇₅Ge₀.₂₅", "sort": "as an interstitial", "height_over_the_boundary_A": 12.7, "neighbours": "3 Ge at 2.45 to 2.77 Å and 7 Si at 2.46 to 2.77 Å", "counts_as_the_interface": false, "energy_eV": {"r2SCAN": -0.01}}, {"relaxed_in": "r2SCAN", "place": "the interior of Si₀.₇₅Ge₀.₂₅", "sort": "as an interstitial", "height_over_the_boundary_A": 14.6, "neighbours": "3 Ge at 2.46 to 2.77 Å and 7 Si at 2.46 to 2.77 Å", "counts_as_the_interface": false, "energy_eV": {"r2SCAN": -0.01, "HSE06": -0.01}}], "change_in_an_electrons_potential_energy": {"about": "In r²SCAN, with the dopant on that lowest site: the median over the other atoms in slices of 4 Å, against the deep atoms of Si.", "height_over_the_boundary_A": [-25, -21, -17, -13, -10, -6, -2, 2, 6, 10, 14, 18, 21, 25], "eV": [0.03, 0.03, 0.02, 0.0, -0.03, -0.08, -0.2, -0.38, -0.28, -0.12, -0.05, 0.0, 0.02, 0.03]}, "why_null": ["For r²SCAN's shift, HSE06's shift, the lower density's shift and a shift in sites: the doped cell has a partly filled band or bent bands, so that the shift depends on where it's read."], "structures": {"about": "Cartesian positions in Å, both relaxed in r²SCAN. The doped one has the lowest site at the interface, and began from PET-MAD's relaxed structure. Atoms count from 1.", "cell": [[9.4299, 0.0, 0.0], [3.1433, 8.8906, 0.0], [0.0, 0.0, 54.2579]], "boundary_z": 26.69, "clean": ["Si -0.015 0.019 0.723", "Si 6.272 4.464 0.723", "Si 7.082 6.674 0.694", "Si 0.796 2.229 0.694", "Si 7.061 -0.008 0.693", "Si 3.918 4.437 0.693", "Si 3.150 2.212 0.707", "Si 9.436 6.657 0.707", "Si 3.925 7.783 2.631", "Si 7.069 3.338 2.630", "Si 6.284 7.782 2.619", "Si 9.428 3.337 2.619", "Si 6.284 1.113 2.619", "Si 3.141 5.558 2.619", "Si 3.930 1.110 2.634", "Si 10.217 5.555 2.634", "Si 3.139 2.227 4.552", "Si 9.427 6.672 4.551", "Si 7.069 6.668 4.545", "Si 0.782 2.223 4.546", "Si 7.073 0.002 4.546", "Si 3.929 4.448 4.546", "Si 0.000 0.000 4.557", "Si 6.286 4.445 4.557", "Si 3.926 1.113 6.475", "Si 10.213 5.559 6.475", "Si 6.285 7.780 6.472", "Si 9.428 3.336 6.473", "Si 3.928 7.780 6.479", "Si 7.071 3.335 6.480", "Si 6.285 1.113 6.472", "Si 3.141 5.558 6.472", "Si -0.002 0.001 8.402", "Si 6.284 4.447 8.402", "Si 7.071 6.669 8.398", "Si 0.784 2.224 8.399", "Si 7.070 0.001 8.398", "Si 3.926 4.446 8.398", "Si 3.141 2.224 8.400", "Si 9.428 6.669 8.401", "Si 3.927 7.781 10.326", "Si 7.070 3.336 10.326", "Si 6.285 7.781 10.324", "Si 9.428 3.336 10.324", "Si 6.285 1.113 10.324", "Si 3.142 5.558 10.324", "Si 3.928 1.112 10.325", "Si 10.214 5.558 10.325", "Si 3.141 2.223 12.250", "Si 9.428 6.669 12.249", "Si 7.070 6.669 12.249", "Si 0.784 2.224 12.249", "Si 7.070 0.001 12.249", "Si 3.927 4.446 12.249", "Si -0.002 0.001 12.250", "Si 6.284 4.446 12.251", "Si 3.927 1.113 14.175", "Si 10.214 5.558 14.175", "Si 6.285 7.781 14.175", "Si 9.428 3.335 14.175", "Si 3.928 7.780 14.174", "Si 7.071 3.335 14.174", "Si 6.285 1.112 14.175", "Si 3.142 5.558 14.175", "Si -0.001 0.001 16.098", "Si 6.285 4.446 16.099", "Si 7.071 6.669 16.100", "Si 0.784 2.223 16.100", "Si 7.071 0.001 16.101", "Si 3.927 4.447 16.100", "Si 3.142 2.224 16.099", "Si 9.428 6.669 16.100", "Si 3.928 7.780 18.023", "Si 7.071 3.335 18.023", "Si 6.285 7.780 18.025", "Si 9.429 3.335 18.026", "Si 6.285 1.112 18.026", "Si 3.142 5.557 18.027", "Si 3.927 1.113 18.024", "Si 10.214 5.557 18.024", "Si 3.142 2.222 19.949", "Si 9.429 6.668 19.949", "Si 7.071 6.670 19.952", "Si 0.785 2.224 19.952", "Si 7.071 0.000 19.952", "Si 3.929 4.445 19.952", "Si -0.001 0.002 19.945", "Si 6.285 4.447 19.945", "Si 3.930 1.110 21.873", "Si 10.217 5.555 21.873", "Si 6.284 7.779 21.879", "Si 9.427 3.334 21.879", "Si 3.926 7.782 21.868", "Si 7.070 3.336 21.867", "Si 6.287 1.113 21.878", "Si 3.144 5.558 21.877", "Si 0.000 -0.002 23.793", "Si 6.287 4.443 23.793", "Si 7.073 6.667 23.804", "Si 0.787 2.222 23.804", "Si 7.071 0.000 23.804", "Si 3.929 4.446 23.805", "Si 3.141 2.227 23.791", "Si 9.427 6.672 23.791", "Si 3.941 7.763 25.700", "Si 7.084 3.317 25.700", "Si 6.295 7.789 25.729", "Si 9.438 3.343 25.729", "Si 6.274 1.107 25.730", "Si 3.131 5.552 25.730", "Si 3.920 1.123 25.716", "Si 10.207 5.568 25.717", "Si 3.149 2.214 27.658", "Si 9.435 6.659 27.658", "Si 7.085 6.703 27.667", "Si 0.799 2.258 27.667", "Si 7.035 -0.001 27.667", "Si 3.892 4.444 27.667", "Ge -0.014 0.020 27.631", "Ge 6.273 4.465 27.631", "Si 3.937 1.100 29.586", "Si 10.224 5.545 29.586", "Si 6.313 7.774 29.617", "Si 9.456 3.328 29.617", "Ge 3.931 7.776 29.623", "Ge 7.075 3.331 29.623", "Si 6.283 1.084 29.617", "Si 3.139 5.530 29.617", "Si -0.003 0.005 31.581", "Si 6.283 4.451 31.580", "Si 7.046 6.670 31.565", "Si 0.760 2.225 31.566", "Si 7.080 0.026 31.566", "Si 3.936 4.472 31.566", "Ge 3.138 2.232 31.533", "Ge 9.424 6.676 31.532", "Si 3.937 7.769 33.492", "Si 7.080 3.324 33.492", "Si 6.283 7.753 33.515", "Si 9.427 3.308 33.515", "Si 6.313 1.106 33.515", "Si 3.169 5.551 33.515", "Ge 3.934 1.104 33.529", "Ge 10.220 5.550 33.529", "Si 3.139 2.230 35.480", "Si 9.425 6.675 35.481", "Si 7.078 6.693 35.465", "Si 0.792 2.247 35.465", "Si 7.047 0.003 35.465", "Si 3.904 4.448 35.465", "Ge -0.004 0.006 35.440", "Ge 6.283 4.451 35.440", "Si 3.936 1.102 37.393", "Si 10.223 5.547 37.392", "Si 6.312 7.774 37.415", "Si 9.456 3.329 37.414", "Ge 3.933 7.771 37.436", "Ge 7.078 3.326 37.435", "Si 6.283 1.085 37.415", "Si 3.140 5.530 37.415", "Si -0.006 0.008 39.385", "Si 6.281 4.453 39.384", "Si 7.047 6.672 39.365", "Si 0.760 2.227 39.365", "Si 7.077 0.024 39.365", "Si 3.934 4.470 39.365", "Ge 3.139 2.228 39.342", "Ge 9.425 6.673 39.341", "Si 3.935 7.770 41.296", "Si 7.079 3.325 41.295", "Si 6.282 7.753 41.316", "Si 9.426 3.308 41.316", "Si 6.312 1.106 41.315", "Si 3.169 5.552 41.315", "Ge 3.934 1.104 41.338", "Ge 10.220 5.550 41.338", "Si 3.136 2.231 43.287", "Si 9.423 6.676 43.287", "Si 7.076 6.692 43.266", "Si 0.789 2.247 43.266", "Si 7.046 0.004 43.266", "Si 3.903 4.450 43.265", "Ge -0.005 0.005 43.245", "Ge 6.281 4.450 43.244", "Si 3.934 1.103 45.199", "Si 10.221 5.549 45.199", "Si 6.313 7.775 45.215", "Si 9.456 3.330 45.215", "Ge 3.934 7.772 45.240", "Ge 7.077 3.327 45.240", "Si 6.281 1.086 45.216", "Si 3.138 5.531 45.215", "Si -0.008 0.010 47.188", "Si 6.279 4.455 47.188", "Si 7.047 6.672 47.166", "Si 0.760 2.227 47.166", "Si 7.076 0.025 47.165", "Si 3.932 4.470 47.165", "Ge 3.139 2.228 47.151", "Ge 9.426 6.673 47.151", "Si 3.932 7.773 49.100", "Si 7.076 3.328 49.100", "Si 6.279 7.753 49.114", "Si 9.423 3.308 49.114", "Si 6.313 1.108 49.114", "Si 3.170 5.553 49.114", "Ge 3.935 1.102 49.148", "Ge 10.222 5.549 49.149", "Si 3.134 2.234 51.095", "Si 9.420 6.680 51.095", "Si 7.074 6.695 51.063", "Si 0.788 2.250 51.063", "Si 7.045 0.005 51.064", "Si 3.902 4.451 51.064", "Ge -0.003 0.003 51.057", "Ge 6.283 4.449 51.057", "Si 3.921 1.121 53.023", "Si 10.208 5.566 53.023", "Si 6.323 7.781 53.014", "Si 9.467 3.336 53.014", "Ge 3.941 7.761 53.052", "Ge 7.085 3.316 53.051", "Si 6.271 1.078 53.013", "Si 3.128 5.523 53.013"], "doped": ["Si -0.011 0.017 0.717", "Si 6.275 4.462 0.717", "Si 7.085 6.673 0.688", "Si 0.798 2.227 0.688", "Si 7.065 -0.010 0.688", "Si 3.922 4.436 0.688", "Si 3.152 2.212 0.702", "Si 9.438 6.657 0.702", "Si 3.928 7.782 2.624", "Si 7.072 3.336 2.624", "Si 6.287 7.780 2.612", "Si 9.430 3.335 2.612", "Si 6.286 1.112 2.612", "Si 3.143 5.557 2.612", "Si 3.932 1.108 2.626", "Si 10.219 5.553 2.626", "Si 3.143 2.225 4.543", "Si 9.429 6.670 4.543", "Si 7.072 6.667 4.538", "Si 0.785 2.222 4.538", "Si 7.075 0.001 4.538", "Si 3.932 4.446 4.538", "Si 0.002 -0.001 4.548", "Si 6.289 4.444 4.548", "Si 3.930 1.112 6.465", "Si 10.217 5.557 6.465", "Si 6.288 7.780 6.463", "Si 9.432 3.335 6.463", "Si 3.931 7.779 6.470", "Si 7.075 3.333 6.470", "Si 6.288 1.112 6.463", "Si 3.145 5.557 6.463", "Si 0.002 0.001 8.391", "Si 6.288 4.446 8.391", "Si 7.075 6.668 8.387", "Si 0.789 2.223 8.387", "Si 7.074 0.000 8.387", "Si 3.931 4.445 8.387", "Si 3.146 2.223 8.389", "Si 9.432 6.668 8.389", "Si 3.932 7.779 10.313", "Si 7.075 3.334 10.313", "Si 6.289 7.780 10.311", "Si 9.432 3.334 10.311", "Si 6.289 1.112 10.311", "Si 3.146 5.557 10.311", "Si 3.932 1.111 10.312", "Si 10.219 5.556 10.312", "Si 3.146 2.223 12.236", "Si 9.432 6.668 12.236", "Si 7.075 6.668 12.235", "Si 0.789 2.222 12.235", "Si 7.075 0.000 12.235", "Si 3.932 4.445 12.235", "Si 0.003 0.000 12.236", "Si 6.289 4.446 12.236", "Si 3.932 1.111 14.159", "Si 10.219 5.556 14.159", "Si 6.289 7.779 14.159", "Si 9.432 3.334 14.159", "Si 3.932 7.779 14.159", "Si 7.075 3.333 14.158", "Si 6.289 1.111 14.159", "Si 3.146 5.557 14.159", "Si 0.002 0.000 16.081", "Si 6.289 4.445 16.080", "Si 7.075 6.667 16.083", "Si 0.789 2.222 16.083", "Si 7.075 -0.001 16.083", "Si 3.932 4.445 16.083", "Si 3.146 2.223 16.082", "Si 9.432 6.668 16.082", "Si 3.932 7.778 18.003", "Si 7.075 3.333 18.001", "Si 6.289 7.780 18.007", "Si 9.432 3.334 18.006", "Si 6.288 1.111 18.006", "Si 3.145 5.556 18.007", "Si 3.932 1.111 18.005", "Si 10.218 5.556 18.005", "Si 3.145 2.222 19.928", "Si 9.432 6.667 19.928", "Si 7.075 6.667 19.931", "Si 0.789 2.221 19.930", "Si 7.076 -0.002 19.930", "Si 3.932 4.444 19.931", "Si 0.002 0.000 19.923", "Si 6.288 4.446 19.919", "Si 3.934 1.108 21.849", "Si 10.220 5.553 21.849", "Si 6.287 7.779 21.855", "Si 9.431 3.333 21.854", "Si 3.931 7.779 21.845", "Si 7.075 3.333 21.838", "Si 6.289 1.111 21.853", "Si 3.146 5.558 21.855", "Si 0.002 0.000 23.767", "Si 6.286 4.448 23.755", "Si 7.078 6.669 23.780", "Si 0.793 2.220 23.776", "Si 7.075 -0.006 23.776", "Si 3.929 4.443 23.781", "Si 3.145 2.224 23.764", "Si 9.430 6.669 23.764", "Si 3.940 7.767 25.672", "Si 7.108 3.287 25.624", "Si 6.289 7.792 25.701", "Si 9.455 3.340 25.704", "Si 6.275 1.091 25.704", "Si 3.132 5.561 25.701", "Si 3.923 1.124 25.692", "Si 10.208 5.568 25.692", "Si 3.147 2.216 27.632", "Si 9.437 6.664 27.632", "Si 7.090 6.719 27.638", "Si 0.798 2.260 27.650", "Si 7.036 0.002 27.649", "Si 3.878 4.447 27.638", "Ge -0.012 0.020 27.602", "Ge 6.301 4.428 27.539", "Si 3.954 1.158 29.574", "Si 10.166 5.550 29.573", "Si 6.343 7.847 29.610", "Si 9.468 3.319 29.608", "Ge 3.921 7.793 29.615", "Ge 7.089 3.313 29.618", "Si 6.291 1.073 29.608", "Si 3.063 5.527 29.609", "Si -0.002 0.005 31.588", "Si 6.308 4.418 31.645", "Si 7.047 6.682 31.577", "Si 0.755 2.225 31.565", "Si 7.083 0.032 31.564", "Si 3.927 4.476 31.577", "Ge 3.135 2.233 31.540", "Ge 9.426 6.681 31.539", "Si 3.935 7.775 33.498", "Si 7.100 3.298 33.542", "Si 6.277 7.755 33.525", "Si 9.443 3.303 33.522", "Si 6.315 1.091 33.522", "Si 3.173 5.560 33.525", "Ge 3.938 1.104 33.537", "Ge 10.223 5.549 33.537", "Si 3.143 2.228 35.490", "Si 9.428 6.672 35.490", "Si 7.083 6.696 35.470", "Si 0.799 2.247 35.474", "Si 7.048 -0.002 35.474", "Si 3.902 4.447 35.470", "Ge -0.003 0.008 35.449", "Ge 6.281 4.457 35.461", "Si 3.940 1.100 37.399", "Si 10.226 5.545 37.399", "Si 6.317 7.774 37.420", "Si 9.461 3.328 37.421", "Ge 3.939 7.769 37.442", "Ge 7.083 3.322 37.449", "Si 6.285 1.082 37.421", "Si 3.142 5.529 37.420", "Si -0.002 0.006 39.390", "Si 6.284 4.452 39.393", "Si 7.050 6.670 39.369", "Si 0.764 2.224 39.370", "Si 7.082 0.023 39.370", "Si 3.938 4.469 39.369", "Ge 3.142 2.228 39.348", "Ge 9.428 6.673 39.347", "Si 3.939 7.769 41.298", "Si 7.082 3.323 41.300", "Si 6.285 7.752 41.318", "Si 9.429 3.306 41.319", "Si 6.316 1.105 41.319", "Si 3.173 5.551 41.318", "Ge 3.939 1.101 41.342", "Ge 10.225 5.547 41.342", "Si 3.141 2.229 43.289", "Si 9.427 6.675 43.289", "Si 7.081 6.692 43.267", "Si 0.794 2.246 43.268", "Si 7.050 0.002 43.268", "Si 3.907 4.447 43.267", "Ge -0.002 0.005 43.247", "Ge 6.285 4.451 43.248", "Si 3.938 1.102 45.200", "Si 10.224 5.547 45.200", "Si 6.316 7.774 45.216", "Si 9.459 3.329 45.216", "Ge 3.938 7.769 45.241", "Ge 7.081 3.324 45.242", "Si 6.284 1.084 45.216", "Si 3.141 5.529 45.216", "Si -0.004 0.008 47.187", "Si 6.283 4.453 47.188", "Si 7.050 6.671 47.165", "Si 0.763 2.226 47.165", "Si 7.080 0.024 47.165", "Si 3.936 4.469 47.165", "Ge 3.141 2.228 47.151", "Ge 9.428 6.673 47.151", "Si 3.935 7.773 49.099", "Si 7.079 3.327 49.099", "Si 6.282 7.752 49.113", "Si 9.425 3.306 49.113", "Si 6.316 1.108 49.113", "Si 3.173 5.553 49.113", "Ge 3.938 1.101 49.146", "Ge 10.225 5.546 49.146", "Si 3.137 2.233 51.092", "Si 9.424 6.678 51.092", "Si 7.079 6.694 51.061", "Si 0.792 2.248 51.061", "Si 7.048 0.004 51.061", "Si 3.904 4.449 51.061", "Ge -0.001 0.003 51.055", "Ge 6.286 4.448 51.055", "Si 3.924 1.120 53.019", "Si 10.211 5.565 53.019", "Si 6.326 7.780 53.009", "Si 9.469 3.335 53.009", "Ge 3.945 7.759 53.046", "Ge 7.088 3.314 53.047", "Si 6.274 1.076 53.009", "Si 3.131 5.521 53.009", "Li 5.520 5.532 29.589"]}, "run_times": ["r²SCAN relaxation in our DFT code, 28 runs (224 to 225 atoms): 134 to 565 s each on 16 vCPUs (AMD EPYC, Intel Xeon).", "search of the dopant's sites with the learned potential PET-MAD (224 atoms): 524 s on 16 vCPUs (Intel Xeon).", "r²SCAN relaxation in our DFT code, 10 runs (225 to 449 atoms): 118 to 487 s each on 32 vCPUs (AMD EPYC).", "r²SCAN single point in our DFT code, 13 runs (224 to 449 atoms): 272 to 694 s each on 32 vCPUs (AMD EPYC).", "r²SCAN single point in our DFT code, 15 runs (224 to 225 atoms): 44 to 337 s each on 16 vCPUs (AMD EPYC).", "HSE06 single point in our DFT code, 5 runs (224 to 225 atoms): 177 to 514 s each on 60 vCPUs (AMD EPYC, Intel Xeon).", "HSE06 single point in our DFT code, 5 runs (224 to 225 atoms): 109 to 139 s each on 32 vCPUs (AMD EPYC).", "r²SCAN band edges of a bulk crystal in our DFT code, 4 runs (2 to 8 atoms): 4 to 16 s each on 16 vCPUs (AMD EPYC).", "HSE06 band edges of a bulk crystal in our DFT code, 2 runs (2 to 8 atoms): 6 to 18 s each on 16 vCPUs (AMD EPYC)."]}